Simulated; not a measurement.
{"formula": "Hf10Ga3Sb3", "space_group": "P-62m", "property": "electric field gradients and quadrupole couplings", "method": {"name": "r²SCAN", "program": "dft", "known_error": "In our tests on 74 crystals, 83 quadrupole couplings of various elements lay typically 10% from the measured ones, and within 25% four times in five, though small ones can be far off."}, "notes": ["The gradients are for atoms at rest. Vzz is the tensor's principal value of largest size. A coupling is the size of eQVzz/h, for the isotope's tabulated quadrupole moment Q (Stone, IAEA, INDC(NDS)-0833, 2021). A site's number counts its element's sites in the structure's order.", "Spin–orbit coupling is left out, which can move the gradients at and beside Hf and Sb. In our tests it moved some heavy elements' by next to nothing, and Bi's in Bi₂Se₃ by over half."], "caution": "Some of these results are doubtful; see the notes after them.", "values": {"sites": {"Hf1": {"Vzz_1e21_V_per_m2": -20.2, "asymmetry": 0.19, "isotope": "177Hf", "quadrupole_coupling_size_MHz": 1649, "highest_NQR_line_MHz": 352}, "Hf2": {"Vzz_1e21_V_per_m2": 7.46, "asymmetry": 0.46, "isotope": "177Hf", "quadrupole_coupling_size_MHz": 608, "highest_NQR_line_MHz": 127}, "Hf3": {"Vzz_1e21_V_per_m2": -0.93, "asymmetry": 0.0, "isotope": "177Hf", "quadrupole_coupling_size_MHz": 75.8, "highest_NQR_line_MHz": 16.2}, "Ga": {"Vzz_1e21_V_per_m2": 6.07, "asymmetry": 0.69, "isotope": "69Ga", "quadrupole_coupling_size_MHz": 25.1, "highest_NQR_line_MHz": 13.5}, "Sb": {"Vzz_1e21_V_per_m2": -9.77, "asymmetry": 0.95, "Vzz_axis": "at right angles to c", "isotope": "121Sb", "quadrupole_coupling_size_MHz": 128, "highest_NQR_line_MHz": 34.2}}}, "structure": {"cell": {"a": 8.2, "c": 5.622}, "sites": [["Hf", "3f", 0.2513, 0, 0], ["Hf", "3g", 0.7572, 0, 0.5], ["Hf", "4h", "1/3", "2/3", 0.2428], ["Ga", "3f", 0.6124, 0, 0], ["Sb", "3g", 0.3969, 0, 0.5]], "relaxed_in": "r²SCAN", "starting_structure": "a calculated one, made by putting other elements into a structure from the Materials Project or the Crystallography Open Database and relaxing it with the learned potential PET-OMat"}, "ground_state": {"method": "r²SCAN", "program": "dft", "energy_above_hull_meV_per_atom": 34, "magnetic_order": "none"}, "notes_on_the_results": {"notes": ["By Löwdin's projections, Sb's p orbital along the axis of Vzz holds 1.23 electrons, and the two across it 1.17 each on average. These counts move charge from anions to cations, so they compare only between sites with like neighbours, and to about 0.03 electron. In our tests an imbalance of under 0.2 electron followed the gradient poorly.", "At Hf1, Hf2, Hf3 and Ga, a coarser mesh of k-points may change the gradient by up to a quarter, or by 0.04 × 10²¹ V/m² where it is small.", "Where the asymmetry is near 1, Vzz's sign and axis say little."]}, "run_times": {"this_property": ["r²SCAN single point with electric field gradients (16 atoms, 768 k-points): 81 s on 16 vCPUs (Intel Xeon).", "r²SCAN single point with electric field gradients (16 atoms, 324 k-points): 2.5 min on 4 vCPUs (Intel Xeon).", "r²SCAN single point (16 atoms, 324 k-points): 3.6 min on 4 vCPUs (Intel Xeon).", "Together these used 46 vCPU-minutes."]}}